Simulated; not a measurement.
{"formula": "ZrPo", "space_group": "P6_3/mmc", "property": "plasma frequency and Fermi velocity", "method": {"name": "r²SCAN", "program": "The DFT code and BoltzTraP2 26.3.1", "known_error": "In our tests on 28 metals, its plasma frequencies missed the measured ones by 13% in the median and were mostly too high, most of all in the magnets Fe and FeSn, at 1.7 and 2.6 times the measured."}, "notes": ["BoltzTraP2 interpolated the bands from 2496 irreducible k-points. The sums over the Fermi surface are at 300 K, without spin–orbit coupling. The plasma frequency is Drude's, unscreened. All electrons are taken to have one mean free path λ, which isn't calculated. Correlations that make electrons heavier are left out.", "The remaining notes are on the crystal's structure and ground state.", "A real form can lie above another if it is made at high pressure or temperature. DFT can also misrank two forms, as r²SCAN puts rutile above anatase, and hcp Co above bcc.", "Nearly all the compounds of Po from which the hull is built are copies of like elements' compounds, so a missing competing phase is likelier than usual."], "caution": "The crystal's structure or ground state is in some doubt; see the notes after the results.", "values": {"plasma_frequency_eV": 2.62, "rms_fermi_velocity_1e5_m_per_s": 4.6, "resistivity_times_mean_free_path_1e-16_ohm_m2": 36.6, "lowest_plasma_frequency_eV": 2.56, "highest_plasma_frequency_eV": 2.74, "resistivity_times_mean_free_path_along_best_axis_1e-16_ohm_m2": 35.2, "resistivity_times_mean_free_path_along_worst_axis_1e-16_ohm_m2": 37.3}, "structure": {"cell": {"a": 3.837, "c": 8.207}, "sites": [["Zr", "2a", 0, 0, 0], ["Po", "2c", "1/3", "2/3", 0.25]], "relaxed_in": "r²SCAN", "starting_structure": "a measured one from the Crystallography Open Database"}, "ground_state": {"method": "r²SCAN", "program": "dft", "energy_above_hull_meV_per_atom": 212, "magnetic_order": "none"}, "notes_on_the_results": {"notes": ["The plasma frequency is 2.56 eV in the ab plane and 2.74 along c, with a root mean square of 2.62. On their own k-mesh, these sums have 0.33 states per eV and atom at the Fermi level.", "The resistivity times λ is 37.3 × 10⁻¹⁶ Ω m² in the ab plane and 35.2 along c, with a harmonic mean of 36.6.", "The remaining notes are on the crystal's structure and ground state.", "The crystal's relaxation moved far from the starting structure.", "Its volume ends 8% larger and its cell's c ends 19% longer than in the measured structure from which it began, which is beyond the usual error.", "The crystal lies 212 meV per atom above another structure of this formula, one built by analogy with a form of ZrS, in space group P4/nmm."]}, "run_times": {"this_property": ["r²SCAN single point with band energies, 7 runs (4 atoms, 500 k-points): from 8 s (bands at 76 k-points) to 19 s (bands at 366 k-points) on 4 vCPUs (AMD EPYC), summing to 1.7 min.", "r²SCAN single point with band energies, 2 runs (4 atoms, 500 k-points): 13 s (bands at 1,026 k-points) and 23 s (bands at 2,496 k-points) on 16 vCPUs (AMD EPYC).", "BoltzTraP2, band interpolation and Boltzmann transport, 5 runs (4 atoms, 6 bands): from 5 s (76 irreducible k-points) to 51 s (2,496 irreducible k-points) on 4 vCPUs (Intel Xeon), summing to 77 s.", "Together these used 22 vCPU-minutes."]}}